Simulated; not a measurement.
{"formula": "Tl2HgPdF6", "space_group": "Fm-3m", "property": "altermagnetism and spin splitting", "method": {"name": "r²SCAN", "program": "dft", "known_error": "Its classing of a given order agreed with a second analysis for all 137 antiferromagnets in our tests, so it is as sure as the calculated order and structure."}, "notes": ["The values leave out spin–orbit coupling.", "The remaining notes are on the crystal's structure and ground state.", "r²SCAN can choose the wrong magnetic order, or give one to a crystal that really has none."], "caution": "The crystal's structure or ground state is in some doubt; see the notes after the results.", "values": {"is_altermagnet": false, "largest_spin_moment_within_a_sphere_μB": 1.3}, "structure": {"cell": {"a": 8.831}, "sites": [["Tl", "8c", 0.25, 0.25, 0.25], ["Hg", "4a", 0, 0, 0], ["Pd", "4b", 0.5, 0.5, 0.5], ["F", "24e", 0.2573, 0, 0]], "relaxed_in": "r²SCAN", "starting_structure": "a calculated one from the Open Quantum Materials Database"}, "ground_state": {"method": "r²SCAN", "program": "dft", "energy_above_hull_meV_per_atom": 37, "magnetic_order": "antiferromagnetic"}, "notes_on_the_results": {"notes": ["In the calculated order, spins are opposed in 2/3 of the Pd–Pd pairs at 6.24 Å and in none at 8.83 Å. The real crystal's pattern can be another.", "It isn't an altermagnet, since a translation takes one spin's atoms to the other's, which makes the two spins' bands the same at every k-point. None of the orders that were searched is one.", "The remaining notes are on the crystal's structure and ground state.", "In its magnetic order, a distortion strains the crystal by up to 0.5%, which is averaged out in the structure that is given.", "Without a U, the gap in r²SCAN of a compound with moments on an open d shell can be several times too narrow."]}}